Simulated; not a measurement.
{"material": "amorphous Si₁₉Te₈₁", "family": "infrared chalcogenide glasses", "design": {"base": "Te", "second": "Si", "second_percent": 19, "third": null, "third_percent": 0, "fourth": null, "fourth_percent": 0}, "nominal_atomic_percent": {"Si": 19.0, "Te": 81.0}, "method": "One cell of this glass, which learned potentials quenched from the melt and DFT then relaxed. One cell's values scatter about the glass's. The melts were cooled under a load, which was chosen to bring six trial glasses near their measured densities. So fast a quench leaves more disorder than a real glass has, and the composition may really crystallise or unmix. VASP then calculated the cells in r²SCAN+rVV10 at one k-point, without spin. A cell counts as relaxed if no force is over 0.15 eV/Å. A learned potential proposes how the ions follow a strain or a field, and directions in which it slides are pinned. That can leave one cell's modulus a fifth too high. The moduli are Voigt's averages, an upper bound. Neighbours are counted within 0.4 Å of the sum of their covalent radii but not across four-membered rings, and their means are over the atoms. The mean bond length averages each kind of bond's median. The formation energy is from the elements' crystals and molecules, whose runs had their own cutoff and k-meshes, with no correction. The electrons' responses are plain r²SCAN's. The spectrum is of independent electrons on a finer mesh, with the empty bands raised by HSE06's shift. Tauc's line is fitted where α is 100,000 to 400,000 per cm. The index is at 1550 nm, from that spectrum alone. The index leaves out the defects' absorption, below the Tauc gap or under 0.25 eV in r²SCAN. A nearly gapless cell's index can be a fifth from the others'.", "check_against_measurements": {"summary": "Against measurements on chalcogenide films and glasses, this method's mean error, and its root-mean-square error in a change, were: density 3% low and 4% (32 cases, and 1 with no value); Young's modulus 14% low and 20% (32 cases); index 7% high and 11% (18 cases); dielectric constant κ 4% high and 24% (8 cases, and 2 with no value); Tauc gap 22% low and 29% (27 cases). Over amorphous materials of all sorts, they were 1% high and 2% for 50 bond lengths, and 1% high and 13% for 53 coordination numbers. Between like materials the Tauc gap did no better than predicting no change. There were too few cases to judge dielectric constant κ. No formation energy or thermal conductivity was compared.", "properties": {"density": {"bar": "met", "least_change_taken_as_resolved": "10%"}, "Young's modulus": {"bar": "missed, with an error in a change of 20%, against a bar of 13% and 44% for predicting no change", "least_change_taken_as_resolved": "22%"}, "refractive index": {"bar": "missed, with an error in a change of 11%, against a bar of 3.5% and 22% for predicting no change", "least_change_taken_as_resolved": "13%"}, "mean bond length": {"bar": "missed, with an error in a change of 2.7% among films, against a bar of 2% and 22% for predicting no change", "least_change_taken_as_resolved": "4%"}, "mean coordination number": {"bar": "missed, with an error in a change of 13% (15% among films), against a bar of 10% and 69% for predicting no change", "least_change_taken_as_resolved": "17%"}}, "failed": {"Tauc gap, between like materials": "an error in a change of 29%, against a bar of 9% and 24% for predicting no change"}}, "atoms_in_the_cell": {"Si": 19, "Te": 81}, "density_g_per_cm3": 5.014, "youngs_modulus_gpa": 18.627, "mean_coordination": 2.42, "mean_bond_length_angstrom": 2.639, "formation_energy_ev_per_atom": 0.058, "refractive_index": 3.733, "tauc_gap_ev": 0.883, "bulk_modulus_gpa": 13.948, "shear_modulus_gpa": 7.291, "hse06_gap_between_levels_at_gamma_ev": 0.414, "failures": ["It gave no response to a field. Its gap in r²SCAN is under 0.25 eV, which is too narrow for a finite field."], "structure_from_the_learned_potential": {"cubic_cell_side_angstrom": 15.174, "positions_angstrom": {"Si": [[10.522, 11.973, 6.761], [0.469, 7.602, 4.152], [2.214, 13.507, 13.701], [10.256, 4.347, 8.64], [7.934, 11.134, 13.49], [2.39, 8.831, 6.335], [12.655, 5.923, 11.177], [8.79, 5.92, 6.148], [14.003, 2.809, 12.523], [4.367, 6.164, 14.576], [0.674, 0.822, 4.07], [5.143, 15.004, 10.578], [4.297, 0.621, 3.952], [5.556, 14.116, 12.698], [10.578, 9.593, 2.069], [5.027, 3.745, 10.446], [10.592, 12.971, 3.718], [13.954, 8.787, 3.001], [0.851, 10.502, 0.598]], "Te": [[7.957, 3.978, 7.586], [8.575, 13.09, 14.991], [5.888, 14.053, 3.029], [5.26, 10.894, 6.07], [13.717, 14.84, 10.344], [11.03, 12.886, 12.747], [11.198, 8.481, 15.06], [2.251, 5.489, 8.411], [8.055, 9.624, 2.318], [1.575, 8.067, 0.481], [14.899, 11.121, 2.781], [14.787, 11.475, 8.098], [14.501, 11.037, 13.857], [3.364, 15.052, 6.201], [9.852, 13.604, 8.565], [11.578, 2.031, 12.555], [10.26, 4.859, 0.43], [8.58, 5.389, 3.701], [7.826, 15.039, 13.135], [3.432, 3.403, 12.362], [14.954, 14.028, 14.133], [4.169, 7.231, 7.321], [0.744, 5.257, 3.368], [0.734, 2.334, 6.125], [3.965, 0.041, 14.309], [7.574, 14.586, 7.39], [2.767, 8.635, 3.855], [13.626, 0.511, 2.936], [1.308, 13.683, 4.911], [11.701, 8.741, 4.16], [11.782, 0.003, 14.375], [11.206, 5.934, 6.919], [1.837, 9.872, 12.231], [7.935, 8.92, 14.768], [0.012, 8.005, 6.621], [3.785, 3.219, 8.276], [8.928, 2.51, 0.042], [10.181, 5.315, 11.009], [6.632, 5.265, 13.939], [13.66, 7.462, 0.888], [6.088, 2.356, 4.207], [5.866, 8.047, 11.523], [2.613, 11.147, 7.316], [2.369, 12.855, 11.206], [11.172, 9.841, 7.93], [3.785, 9.25, 10.15], [0.449, 1.787, 14.117], [13.919, 5.222, 13.22], [8.765, 11.711, 4.922], [6.053, 6.563, 3.569], [0.344, 8.331, 10.396], [6.279, 3.425, 0.839], [4.407, 8.586, 0.091], [12.472, 12.83, 5.377], [2.738, 6.032, 12.619], [13.903, 5.098, 9.124], [15.097, 2.799, 10.209], [4.557, 11.678, 3.533], [9.898, 0.087, 2.878], [11.328, 11.949, 1.538], [11.642, 4.277, 2.767], [6.443, 5.825, 9.932], [12.007, 1.606, 6.333], [14.062, 4.182, 5.149], [2.713, 0.391, 10.344], [13.553, 2.741, 1.312], [5.845, 13.157, 9.034], [7.6, 8.131, 6.274], [5.583, 11.583, 12.681], [8.59, 9.206, 8.681], [4.883, 4.785, 5.347], [6.722, 1.856, 10.479], [2.452, 1.446, 2.41], [2.945, 11.859, 0.322], [11.214, 2.019, 8.921], [3.489, 4.664, 1.168], [9.409, 1.417, 5.25], [14.993, 14.196, 7.915], [12.943, 12.216, 10.76], [9.536, 10.442, 11.716], [12.841, 8.44, 11.236]]}}, "structure_relaxed_by_dft": {"cubic_cell_side_angstrom": 15.326, "positions_angstrom": {"Si": [[10.593, 12.137, 6.914], [0.512, 7.691, 4.188], [2.062, 13.619, 13.763], [10.506, 4.395, 8.741], [7.932, 11.435, 13.601], [2.477, 8.903, 6.371], [12.906, 5.99, 11.223], [8.98, 5.921, 6.2], [14.188, 2.926, 12.688], [4.464, 6.289, 14.912], [0.64, 0.851, 4.105], [5.1, 15.079, 10.553], [4.305, 0.614, 3.992], [5.498, 14.252, 12.709], [10.704, 9.569, 2.125], [5.124, 3.722, 10.411], [10.654, 12.99, 3.807], [14.1, 8.836, 3.083], [0.726, 10.613, 0.5]], "Te": [[8.196, 3.996, 7.719], [8.543, 13.409, 15.079], [5.895, 14.192, 3.078], [5.256, 10.927, 5.96], [13.82, 14.926, 10.522], [11.048, 13.202, 12.961], [11.496, 8.472, 15.276], [2.614, 5.889, 8.963], [8.175, 9.359, 2.251], [1.488, 8.155, 0.41], [14.949, 11.182, 2.704], [14.92, 11.585, 8.327], [14.509, 11.223, 13.943], [3.287, 15.2, 6.198], [9.832, 13.79, 8.661], [11.74, 2.193, 12.654], [10.411, 4.885, 0.436], [8.692, 5.23, 3.798], [7.75, 15.262, 13.119], [3.774, 3.399, 12.52], [14.955, 14.223, 14.217], [4.34, 7.418, 7.393], [0.727, 5.347, 3.314], [0.719, 2.411, 6.119], [3.857, 15.322, 14.325], [7.588, 14.724, 7.387], [2.811, 8.717, 3.875], [13.766, 0.616, 2.915], [1.197, 13.857, 4.98], [11.848, 8.81, 4.253], [11.749, 0.271, 14.591], [11.399, 5.97, 6.968], [1.908, 9.982, 12.339], [8.296, 9.207, 14.765], [0.113, 8.007, 6.662], [3.574, 3.36, 8.41], [9.047, 2.546, 0.569], [10.421, 5.415, 11.095], [6.894, 5.689, 14.399], [13.815, 7.344, 1.075], [6.093, 2.318, 4.472], [5.855, 7.897, 11.739], [2.736, 11.264, 7.256], [2.251, 12.918, 11.284], [11.313, 10.025, 8.109], [3.834, 9.206, 10.348], [0.428, 1.816, 14.29], [14.107, 5.369, 13.331], [8.88, 11.745, 5.086], [6.206, 6.48, 3.685], [0.416, 8.553, 10.444], [6.245, 3.257, 0.23], [4.318, 8.735, 0.066], [12.56, 12.928, 5.477], [2.751, 5.87, 13.069], [14.215, 5.105, 9.239], [0.072, 2.858, 10.443], [4.506, 11.829, 3.452], [9.966, 15.295, 3.003], [11.264, 11.981, 1.576], [11.848, 4.426, 2.814], [6.589, 5.791, 10.004], [12.162, 1.742, 6.371], [14.198, 4.26, 5.117], [2.659, 0.299, 10.3], [13.713, 2.85, 1.302], [5.781, 13.283, 8.916], [7.783, 8.14, 6.271], [5.556, 11.725, 12.819], [8.735, 9.225, 8.668], [4.976, 4.745, 5.527], [6.721, 1.738, 10.396], [2.451, 1.346, 2.416], [2.811, 12.005, 0.26], [11.491, 2.067, 9.002], [3.852, 4.555, 1.291], [9.559, 1.404, 5.335], [15.143, 14.28, 8.129], [12.747, 12.443, 10.749], [9.474, 10.848, 11.747], [13.024, 8.509, 11.187]]}}, "run_times": ["melt and quench on a learned NEP in LAMMPS, and an anneal on PET-MAD-S 1.6, 6 runs (100 atoms): 973 to 1,748 s each on 4 vCPUs (AMD EPYC).", "r²SCAN+rVV10 relaxation in VASP, 6 runs (100 atoms): 634 to 2,003 s each on 16 vCPUs (AMD EPYC, Intel Xeon).", "r²SCAN response to a field in VASP, with no result, 3 runs: 103 to 149 s each on 16 vCPUs (AMD EPYC, Intel Xeon).", "r²SCAN+rVV10 elastic constants in VASP, 6 runs (100 atoms): 845 to 1,619 s each on 16 vCPUs (AMD EPYC, Intel Xeon).", "HSE06 levels in VASP, 4 runs (100 atoms): 159 to 258 s each on 16 vCPUs (AMD EPYC, Intel Xeon).", "r²SCAN optical spectrum in VASP, 4 runs (100 atoms): 579 to 827 s each on 16 vCPUs (AMD EPYC).", "r²SCAN response to a field in VASP (100 atoms): 1,432 s on 16 vCPUs (Intel Xeon).", "r²SCAN+rVV10 force constants in VASP (100 atoms): 567 s on 16 vCPUs (Intel Xeon)."]}